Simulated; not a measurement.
{"material": "amorphous SiO₂/largely crystalline HfO₂ with an oxide layer of 50% Ge and 50% Sr", "family": "dipole layers between amorphous silica and largely crystalline hafnia", "design": {"dopant": "Ge", "codopant": "Sr", "share": 50}, "added_cations_1e14_per_cm2": {"Ge": 3.63, "Sr": 3.63}, "method": "Learned potentials made this structure. NEP89 quenched the two films, and PET-MAD relaxed them, and then, with every mass set to 25 u, melted the middle of the stack at 5000 K, held it at 3200 K for 4.5 ps, cooled it to 1400 K in 9 ps and then to 100 K, and relaxed it. r²SCAN at 500 eV (PAW, Γ point, dipole correction) then relaxed it for up to 12 steps, towards 0.12 eV/Å. Atoms tagged 0 stayed where the potentials put them, and those tagged 2 moved as one body. The undoped stacks' and crystalline oxides' values were calculated beforehand in the DFT code, with the same PAW files. A threshold shift is the vacuum step of a blank, which is the same stack with a layer of HfO₂, less this stack's.", "check_against_measurements": "This method missed its check: for six elements, differences between mean shifts were 0.32 V off, where 0.25 was allowed and predicting no change gives 0.44. That supports a large change's direction, and not its size. The other quantities are unchecked. No measured shift was compared for Ge. Measured with Sr alone, in other stacks: the most negative of five caps of unknown dose (Kirsch et al., Applied Physics Letters, 2008), whose shifts were 0.25 to 0.6 V in size (Sivasubramani et al., VLSI Symposium 2007).", "limits": "There is no silicon channel, gate metal or fixed charge, and the layer was put at the interface by hand. The potentials have no explicit long-range electrostatics. PET-MAD's energies favour large dipoles more than r²SCAN's do, so it probably exaggerates differences between layers. The slab's free faces can set its gap. The melt's height is fixed by an assumed volume for each oxide, which the added thickness mostly repeats.", "note": "This is one small glass. Its step scatters from glass to glass by 0.6 to 1.2 V, depending on the layer, so only the mean of many is a prediction. A state's shares are as the DFT code divides it among the atoms, and another division would give other shares.", "zero_of_the_shifts": "The blank only adds HfO₂ to HfO₂, which should shift nothing, yet its vacuum step lies 0.26 ± 0.05 V from that of the stack with no layer, for an unknown cause. So the zero of these shifts is unsure by about that much, and those from the blank were mostly more negative than the measured ones.", "threshold_shift_of_all_cells_V": {"mean": -0.64, "standard_error": 0.074, "cells": 128, "mean_from_the_stack_with_no_layer": -0.375}, "r2SCAN": {"vacuum_step_hafnia_less_silica_eV": -0.838, "slab_gap_eV": 4.199, "highest_filled_state_shares": {"O": 0.96, "Si": 0.0, "Hf": 0.04, "Ge": 0.0, "Sr": 0.0}, "lowest_empty_state_shares": {"O": 0.62, "Si": 0.13, "Hf": 0.02, "Ge": 0.19, "Sr": 0.04}, "threshold_shift_V": -0.584, "largest_force_left_eV_per_angstrom": 0.268, "dopants": {"Ge": {"effective_coordination_number": 4.06, "oxygen_bond_angstrom": 1.772, "share_of_its_oxygens_on_Si": 0.2, "share_of_its_oxygens_on_Hf": 0.6}, "Sr": {"effective_coordination_number": 5.74, "oxygen_bond_angstrom": 2.542, "share_of_its_oxygens_on_Si": 0.46, "share_of_its_oxygens_on_Hf": 0.62}}, "Si_O_Si_bridges": 43, "oxygens_on_one_Si": 10, "O_O_bonds": 0}, "structure_from_the_learned_potentials": {"cell_angstrom": [10.5, 10.5, 29.0], "elements": "O O Si O O O O O O Si Si O Si Si Si O O O Si O O O Si O O O Si Si O O Si O O O Si O Si O O Si O O O O O Si O Si O Si Si O O Si Si Si O O O O O Si O O O O Si Si O O O O Hf Hf O Hf O O Hf O Hf O O Hf Hf O Hf O Hf O O O O O O Hf O O O O O Hf O Hf O O Hf Hf O O Hf O O O O O O O O O Hf O O O O Hf O O Hf Hf Hf O O Hf O Hf Hf O O O O O Hf O O O O Ge Ge Ge O Sr Sr O Sr O O O O Sr O O O Ge", "tags": "10000100011111010100010000011110100100011101110110011100100100010010101011121212111122212122221111112211112121212221212212112212111122222222112211111111111111111111", "positions_angstrom": [[5.286, 4.396, 10.194], [2.27, 1.735, 8.398], [4.449, 5.534, 6.201], [8.019, 7.15, 5.208], [8.524, 3.012, 6.432], [9.837, 2.849, 11.108], [5.318, 6.712, 5.46], [0.569, 9.319, 8.648], [6.514, 10.289, 7.698], [2.934, 0.785, 9.552], [2.432, 7.753, 12.176], [5.806, 8.538, 9.734], [9.871, 2.198, 12.579], [1.596, 0.292, 12.438], [6.81, 8.898, 8.516], [0.126, 3.002, 13.72], [5.598, 1.404, 5.835], [8.321, 9.08, 9.166], [6.651, 0.181, 6.1], [6.735, 7.722, 7.406], [9.37, 0.597, 7.852], [2.304, 1.168, 13.601], [8.494, 4.187, 7.545], [1.124, 5.967, 8.324], [9.398, 8.479, 6.899], [2.342, 7.92, 7.177], [1.857, 1.486, 6.81], [10.26, 3.928, 10.012], [4.404, 1.264, 10.007], [2.498, 6.761, 13.463], [5.572, 1.338, 11.087], [7.057, 4.287, 8.246], [3.302, 4.338, 14.555], [2.818, 5.676, 6.107], [5.484, 4.293, 8.59], [1.049, 5.025, 15.137], [4.62, 2.615, 6.333], [8.17, 0.663, 5.663], [8.886, 5.684, 7.129], [5.419, 8.672, 11.303], [1.655, 9.146, 12.569], [6.328, 7.746, 12.275], [1.88, 10.378, 6.578], [3.885, 8.318, 11.634], [6.858, 3.054, 15.05], [1.065, 5.832, 9.95], [4.791, 5.529, 7.796], [2.46, 5.781, 14.822], [5.825, 10.298, 11.616], [1.972, 9.331, 7.812], [1.638, 6.504, 6.857], [9.964, 5.536, 10.301], [10.466, 0.654, 12.45], [6.206, 3.652, 11.322], [9.27, 1.555, 6.528], [6.573, 7.714, 5.786], [1.793, 6.934, 10.89], [0.367, 1.914, 6.252], [4.869, 4.063, 5.601], [6.824, 2.281, 10.544], [4.868, 2.918, 7.935], [9.285, 6.987, 6.247], [3.149, 9.836, 8.804], [5.242, 2.559, 12.227], [9.59, 3.572, 8.573], [6.321, 9.27, 5.314], [7.572, 1.766, 14.428], [9.541, 9.507, 8.155], [2.077, 0.676, 10.919], [3.066, 2.214, 6.013], [1.403, 4.204, 10.107], [0.346, 6.641, 5.855], [4.894, 4.378, 19.574], [8.384, 4.203, 19.663], [10.058, 0.515, 20.069], [3.098, 0.735, 22.255], [6.672, 0.525, 20.008], [8.348, 9.826, 21.776], [4.713, 9.65, 19.657], [6.597, 7.422, 23.789], [1.632, 3.051, 15.087], [6.541, 8.558, 19.963], [10.11, 5.719, 20.126], [6.436, 1.799, 18.414], [10.098, 5.982, 22.266], [3.094, 4.608, 23.74], [8.351, 3.318, 23.362], [4.778, 8.293, 18.106], [4.849, 8.569, 23.36], [3.114, 5.653, 20.084], [1.349, 7.098, 21.974], [4.847, 1.853, 21.969], [4.848, 7.101, 21.971], [3.096, 9.859, 23.723], [6.628, 6.924, 16.476], [8.404, 9.538, 19.666], [3.037, 2.162, 16.354], [0.416, 2.769, 16.665], [8.276, 8.084, 18.206], [10.112, 8.446, 19.916], [10.096, 7.421, 23.789], [3.098, 5.982, 22.266], [4.522, 0.749, 18.269], [1.38, 4.506, 19.698], [3.054, 0.384, 20.235], [2.92, 3.151, 19.152], [6.597, 5.985, 22.263], [10.189, 1.705, 18.245], [10.102, 2.168, 23.782], [1.56, 0.741, 18.219], [8.348, 8.572, 23.361], [9.238, 10.416, 17.771], [8.353, 4.577, 21.783], [1.352, 1.852, 21.964], [1.344, 9.824, 21.776], [6.592, 3.217, 19.97], [6.6, 9.864, 23.732], [3.034, 8.405, 19.837], [4.854, 9.825, 21.777], [10.103, 4.61, 23.74], [1.385, 9.623, 19.644], [3.098, 2.165, 23.789], [6.557, 5.73, 20.091], [8.418, 5.427, 18.155], [4.844, 4.574, 21.783], [4.848, 3.318, 23.364], [4.802, 5.79, 18.168], [6.599, 4.611, 23.734], [3.03, 7.052, 18.182], [6.457, 7.118, 18.531], [10.093, 6.996, 18.376], [1.301, 5.695, 18.134], [8.347, 7.101, 21.972], [10.1, 0.733, 22.256], [6.598, 2.171, 23.785], [1.348, 8.568, 23.36], [6.598, 0.736, 22.257], [3.101, 7.418, 23.792], [10.098, 9.862, 23.731], [8.35, 1.852, 21.969], [10.299, 3.209, 19.594], [8.315, 2.606, 18.102], [1.351, 3.317, 23.362], [1.348, 4.573, 21.781], [8.312, 2.015, 12.969], [8.817, 1.206, 15.383], [1.291, 8.244, 18.029], [8.117, 7.28, 15.682], [7.629, 6.46, 12.567], [8.195, 10.348, 16.34], [3.13, 6.547, 16.083], [9.169, 4.336, 15.922], [4.569, 1.53, 14.555], [8.323, 8.983, 15.208], [8.332, 9.655, 12.723], [9.648, 6.779, 16.293], [7.697, 6.132, 14.32], [6.699, 0.257, 17.058], [6.637, 0.499, 14.157], [5.334, 4.895, 15.933], [5.237, 3.272, 17.837], [7.064, 4.807, 12.055], [8.964, 7.409, 12.19], [3.064, 1.721, 18.076]]}, "structure_after_r2SCAN": {"cell_angstrom": [10.5, 10.5, 29.0], "elements": "O O Si O O O O O O Si Si O Si Si Si O O O Si O O O Si O O O Si Si O O Si O O O Si O Si O O Si O O O O O Si O Si O Si Si O O Si Si Si O O O O O Si O O O O Si Si O O O O Hf Hf O Hf O O Hf O Hf O O Hf Hf O Hf O Hf O O O O O O Hf O O O O O Hf O Hf O O Hf Hf O O Hf O O O O O O O O O Hf O O O O Hf O O Hf Hf Hf O O Hf O Hf Hf O O O O O Hf O O O O Ge Ge Ge O Sr Sr O Sr O O O O Sr O O O Ge", "tags": "10000100011111010100010000011110100100011101110110011100100100010010101011121212111122212122221111112211112121212221212212112212111122222222112211111111111111111111", "positions_angstrom": [[5.267, 4.396, 10.174], [2.27, 1.735, 8.398], [4.449, 5.534, 6.201], [8.019, 7.15, 5.208], [8.524, 3.012, 6.432], [9.89, 2.697, 11.006], [5.318, 6.712, 5.46], [0.569, 9.319, 8.648], [6.514, 10.289, 7.698], [2.93, 0.781, 9.556], [2.466, 7.678, 12.068], [5.781, 8.486, 9.676], [9.829, 2.021, 12.466], [1.565, 0.163, 12.381], [6.81, 8.898, 8.516], [0.099, 2.807, 13.597], [5.598, 1.404, 5.835], [8.318, 9.088, 9.166], [6.651, 0.181, 6.1], [6.735, 7.722, 7.406], [9.37, 0.597, 7.852], [2.259, 0.969, 13.602], [8.494, 4.187, 7.545], [1.124, 5.967, 8.324], [9.398, 8.479, 6.899], [2.342, 7.92, 7.177], [1.857, 1.486, 6.81], [10.311, 3.843, 9.997], [4.372, 1.261, 10.05], [2.537, 6.619, 13.274], [5.596, 1.334, 11.073], [7.057, 4.287, 8.246], [3.328, 4.201, 14.353], [2.818, 5.676, 6.107], [5.484, 4.293, 8.59], [1.072, 4.827, 14.862], [4.62, 2.615, 6.333], [8.17, 0.663, 5.663], [8.886, 5.684, 7.129], [5.44, 8.645, 11.246], [1.655, 9.028, 12.5], [6.363, 7.698, 12.182], [1.88, 10.378, 6.578], [3.916, 8.31, 11.613], [7.112, 3.085, 14.846], [1.096, 5.758, 9.927], [4.791, 5.529, 7.796], [2.452, 5.603, 14.595], [5.876, 10.26, 11.511], [1.972, 9.331, 7.812], [1.638, 6.504, 6.857], [10.023, 5.438, 10.347], [10.438, 0.484, 12.343], [6.266, 3.603, 11.2], [9.27, 1.555, 6.528], [6.573, 7.714, 5.786], [1.856, 6.902, 10.761], [0.367, 1.914, 6.252], [4.869, 4.063, 5.601], [6.812, 2.234, 10.377], [4.868, 2.918, 7.935], [9.285, 6.987, 6.247], [3.149, 9.836, 8.804], [5.362, 2.582, 12.172], [9.59, 3.572, 8.573], [6.321, 9.27, 5.314], [7.454, 1.678, 14.211], [9.541, 9.507, 8.155], [2.048, 0.625, 10.895], [3.066, 2.214, 6.013], [1.453, 4.133, 10.041], [0.346, 6.641, 5.855], [4.848, 4.212, 19.214], [8.329, 4.041, 19.278], [10.0, 0.329, 19.698], [3.043, 0.575, 21.86], [6.61, 0.332, 19.644], [8.293, 9.667, 21.382], [4.715, 9.442, 19.27], [6.542, 7.262, 23.395], [1.805, 2.775, 14.828], [6.483, 8.349, 19.554], [10.04, 5.535, 19.732], [6.416, 1.652, 18.092], [10.043, 5.823, 21.872], [3.039, 4.449, 23.345], [8.296, 3.158, 22.968], [4.722, 8.15, 17.66], [4.794, 8.41, 22.966], [3.057, 5.506, 19.689], [1.294, 6.939, 21.579], [4.792, 1.694, 21.575], [4.793, 6.941, 21.577], [3.041, 9.699, 23.328], [6.571, 6.762, 16.052], [8.352, 9.362, 19.287], [3.042, 1.848, 16.191], [0.464, 2.579, 16.375], [8.228, 7.92, 17.808], [10.043, 8.258, 19.548], [10.041, 7.261, 23.394], [3.043, 5.822, 21.872], [4.504, 0.494, 17.846], [1.317, 4.323, 19.32], [3.019, 0.346, 19.759], [2.875, 2.981, 18.879], [6.542, 5.825, 21.869], [10.137, 1.543, 17.851], [10.047, 2.008, 23.388], [1.455, 0.475, 17.852], [8.293, 8.413, 22.966], [9.192, 10.226, 17.428], [8.298, 4.417, 21.389], [1.297, 1.693, 21.57], [1.288, 9.664, 21.381], [6.544, 3.031, 19.642], [6.545, 9.705, 23.338], [3.011, 8.289, 19.48], [4.798, 9.666, 21.382], [10.048, 4.451, 23.346], [1.288, 9.423, 19.272], [3.043, 2.005, 23.395], [6.52, 5.549, 19.702], [8.311, 5.276, 17.772], [4.789, 4.415, 21.389], [4.792, 3.158, 22.97], [4.772, 5.615, 17.796], [6.544, 4.452, 23.34], [2.994, 6.854, 17.867], [6.434, 6.909, 18.115], [10.057, 6.82, 18.006], [1.248, 5.518, 17.767], [8.292, 6.942, 21.577], [10.045, 0.574, 21.862], [6.543, 2.011, 23.391], [1.293, 8.408, 22.966], [6.543, 0.576, 21.863], [3.046, 7.259, 23.398], [10.042, 9.703, 23.337], [8.294, 1.693, 21.575], [10.254, 3.032, 19.211], [8.259, 2.42, 17.764], [1.296, 3.157, 22.968], [1.293, 4.413, 21.386], [8.238, 1.797, 12.735], [8.736, 0.987, 15.069], [1.249, 8.062, 17.691], [8.116, 7.107, 15.358], [7.725, 6.416, 12.262], [8.14, 10.144, 16.018], [3.08, 6.458, 15.822], [9.305, 4.191, 15.474], [4.44, -0.061, 15.364], [8.22, 8.811, 14.861], [8.325, 9.605, 12.482], [9.667, 6.662, 15.963], [7.895, 5.998, 13.969], [6.632, -0.003, 16.767], [6.383, 0.501, 14.057], [5.37, 4.578, 15.564], [5.186, 3.074, 17.533], [7.24, 4.748, 11.771], [8.975, 7.432, 11.796], [2.983, 1.436, 17.979]]}, "run_times": ["melt and quench of 2 cells with the learned potential PET-MAD, 64 runs (164 atoms): 3,518 to 6,139 s each on 4 vCPUs (AMD EPYC).", "r²SCAN relaxation, 128 runs (164 atoms): 112 to 991 s each on 16 vCPUs (AMD EPYC, Intel Xeon).", "HSE06 single point, 4 runs (164 atoms): 433 to 729 s each on 16 vCPUs (AMD EPYC, Intel Xeon)."]}